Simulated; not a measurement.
{"formula": "Sr2Pd4AuSb3", "space_group": "P-4m2", "property": "orbital make-up of the electronic states", "method": {"name": "r²SCAN, with Löwdin's projections of the states", "program": "our DFT code", "known_error": "In our tests on 61 crystals, our DFT code and VASP agreed within 0.05 eV on a centre and 1 point on a share nine times in ten, but another choice of orbitals often changes a share by 10 to 60% of itself, and typically moves a centre by 0.1 eV, or by 0.3 for an early metal's d and 0.7 for a metal's p."}, "notes": ["Our DFT code projects the states on free atoms' orbitals, made orthogonal by Löwdin's method, and our own script averages over energy, so counts and shares are approximate.", "A shell's centre is the mean energy of the middle 80% of its filled states, over all its element's atoms, and its marks are the means around their 10% and 90% points. Its count includes its share of the bonds, so a formally empty shell has one too.", "Energies are from the Fermi level, and states are counted down to −12 eV, or −17 for Sb 5s and Sb 5p. A shell may have gaps between its marks, so its centre is a mean and needn't be a level. Weight in a distant band can pull a mark far out, and the centre too.", "Densities of states are of both spins, and are converged to about 5%, except beside narrow peaks and in dips. Those at the Fermi level are averaged over about 0.1 eV, so beside a steep edge they take in its tail.", "The rest of the states lies in shells that aren't named, such as most elements' outer s, or in no orbital, as between the atoms. Most metals' empty p shells aren't projected on, so their neighbours' counts and shares take in part of that weight.", "The empty d shell of Sr is projected on for the shares, and not for the counts.", "The d shell of Sr is wide enough to take in part of the neighbours' states, so its weight at the Fermi level can be too high.", "These states are calculated without spin–orbit coupling, which would split Au 5d and Sb 5p."], "values": {"filled_shells": {"Pd 4d": {"electrons_per_atom": 9.4, "centre_eV": -3.15, "lower_mark_eV": -4.8, "upper_mark_eV": -1.5}, "Au 5d": {"electrons_per_atom": 9.8, "centre_eV": -4.22, "lower_mark_eV": -5.2, "upper_mark_eV": -2.0}, "Sb 5s": {"electrons_per_atom": 1.7, "centre_eV": -9.82, "lower_mark_eV": -10.6, "upper_mark_eV": -4.4}, "Sb 5p": {"electrons_per_atom": 3.8, "centre_eV": -3.22, "lower_mark_eV": -5.3, "upper_mark_eV": -0.5}}, "states_at_the_fermi_level_per_eV_per_atom": 0.43, "mean_states_per_eV_per_atom_in_ranges_from_the_fermi_level": {"−1.5 to 0 eV": 0.56, "−0.3 to 0 eV": 0.46, "0 to 0.3 eV": 0.42, "0 to 1.5 eV": 0.35}, "shares_at_the_fermi_level_percent": {"Sb 5p": 38, "Pd 4d": 29, "Sr 4d": 16, "Sb 5s": 3, "Au 5d": 2, "the rest": 11}, "states_at_the_fermi_level_per_eV_per_atom_of_its_element": {"Sr 4d": 0.35, "Pd 4d": 0.31, "Au 5d": 0.094, "Sb 5s": 0.044, "Sb 5p": 0.55}}, "structure": {"cell": {"a": 4.643, "c": 10.588}, "sites": [["Sr", "2g", 0, 0.5, 0.2534], ["Pd", "1a", 0, 0, 0], ["Pd", "1b", 0.5, 0.5, 0], ["Pd", "2g", 0, 0.5, 0.6278], ["Au", "1c", 0.5, 0.5, 0.5], ["Sb", "1d", 0, 0, 0.5], ["Sb", "2g", 0, 0.5, 0.8731]], "relaxed_in": "r²SCAN", "starting_structure": "a calculated one from the Alexandria database"}, "ground_state": {"method": "r²SCAN", "program": "our DFT code", "energy_above_hull_meV_per_atom": 13, "magnetic_order": "none"}, "notes_on_the_results": {"notes": ["Within 1.5 eV of the Fermi level the density of states, per eV and atom and averaged over about 0.1 eV, is highest (0.71) at −1.00 eV. Within 1.5 eV of the Fermi level it is lowest (0.25) at +0.85 eV."]}, "run_times": {"this_property": ["Our DFT code, r²SCAN single point with density of states, 2 runs (10 atoms, 256 k-points, 1,372-point k-mesh for the density of states): 41 to 48 s each on 16 vCPUs (AMD EPYC).", "Of these, the runs added for the analysis of the shells (methods run: r²SCAN) used 11 vCPU-minutes.", "Of these, the runs added for the analysis of the Fermi level (methods run: r²SCAN) used 13 vCPU-minutes.", "A calculation may also rest on runs that weren't added for it."]}}